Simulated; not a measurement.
{"material": "amorphous Al₀.₉Zn₀.₁O₁.₄₅ on 4H-SiC", "family": "amorphous insulators on GaN and silicon carbide", "design": {"channel": "4H-SiC", "host": "Al", "guest": "Zn", "share": 0.1, "nitrogen": 0}, "what": "one periodic stack of amorphous Al₀.₉Zn₀.₁O₁.₄₅ and 4H-SiC(0001), with two interfaces", "formula": "Al44Zn5C120H24O83Si120", "method": "Quenched from the melt with the learned potential PET-MAD, and partly relaxed in r²SCAN with the channel's inner planes held. The barriers use this stack's line-up, HSE06 edges for the channel, and dielectric-dependent PBE0 edges for the vibrating glass. The channel is two mirrored halves, whose backs are capped with hydrogen and face each other across a gap.", "check_against_measurements": {"summary": "Barriers for holes were compared with 18 photoemission values from three groups, mostly of simple oxides on GaN. A change of insulator within one group's values was 0.63 eV off, against 1.03 eV for predicting no change, but among the metal oxides alone it was hardly better than predicting no change. Barriers for electrons failed the same check (1.6 eV off, no better than no change), and oxynitrides, the interface's own dipole and the other properties are unchecked.", "properties": {"barrier for holes": {"bar": "missed, with an error in a change of 0.63 eV, where 0.5 was allowed and predicting no change gives 1.03", "least_change_taken_as_resolved": "0.65 eV"}}, "failed": {"barrier for electrons": "an error in a change of 1.63 eV, against a bar of 0.50 and 1.60 for predicting no change"}}, "known_limit": "Against 12 measured cases on GaN and SiC, ten of this method's conduction edges were within about 0.8 eV, as often high as low. MgO's was about 3 eV too low, and that of an oxide of Al and Ti 1.5 eV too high. So a change in the barrier for electrons between insulators was no better than predicting none.", "caveats": ["By our own rule, a cell is partly crystallised if its cations' strongest Bragg peak is over half a perfect crystal's. Glassy ones have 0.15 to 0.4 of it, and some lie between.", "The hybrid's gaps of these glasses can miss those of real films by about 2 eV either way. Silica's is 9.9 eV against a measured 8.9 (Afanas'ev and Stesmans, 2000), and MgO's barriers on GaN are 2.3 eV for holes and 0.1 for electrons, against a measured 1.2 and 2.8 (Supardan and colleagues, 2019)."], "against_photoemission": "This very pair wasn't compared. In the check's Al₂O₃ on 4H-SiC, the insulator's conduction edge over the channel's valence edge is 0.82 eV below one group's measured value, and the barrier for holes is 0.71 eV above one group's measured value. This design may miss by another amount.", "quench_ps": 13.8, "partly_crystallised": false, "strongest_bragg_peak_of_the_cations": 0.341, "barriers_ev": {"electrons": 0.36, "holes": 3.324}, "r2scan_gap_at_one_k_point_ev": 2.614, "largest_force_left_ev_angstrom": 0.062, "structure_from_learned_potential": {"lattice_angstrom": [[9.228, 5.328, 0.0], [-9.228, 5.328, 0.0], [0.0, 0.0, 46.496]], "sites_fractional": [["Si", 0.0011, 0.5016, 0.5895], ["Si", 0.1687, 0.8352, 0.5913], ["Si", 0.0043, 0.0035, 0.5901], ["Si", 0.1681, 0.3309, 0.5874], ["Si", 0.3336, 0.6623, 0.5895], ["Si", 0.3383, 0.17, 0.5873], ["Si", 0.4986, 0.4987, 0.5904], ["Si", 0.6687, 0.8379, 0.5902], ["Si", 0.503, 0.0035, 0.5875], ["Si", 0.6666, 0.3346, 0.5885], ["Si", 0.8309, 0.6665, 0.5913], ["Si", 0.8355, 0.1707, 0.5886], ["C", 0.1691, 0.6691, 0.5769], ["C", 0.3333, 1.0, 0.5758], ["C", 0.169, 0.1661, 0.5746], ["C", 0.3343, 0.499, 0.5756], ["C", 0.4993, 0.8325, 0.5762], ["C", 0.5029, 0.3372, 0.575], ["C", 0.6651, 0.6676, 0.5772], ["C", 0.8364, 0.0028, 0.5764], ["C", 0.669, 0.1694, 0.5748], ["C", 0.8339, 0.502, 0.5764], ["C", 0.0005, 0.8333, 0.5776], ["C", 0.0028, 0.3352, 0.5754], ["Si", 0.1672, 0.6675, 0.5358], ["Si", 0.3326, 0.9993, 0.5351], ["Si", 0.1666, 0.1662, 0.5346], ["Si", 0.3338, 0.5001, 0.535], ["Si", 0.4997, 0.8327, 0.5354], ["Si", 0.5007, 0.3345, 0.5348], ["Si", 0.6662, 0.6666, 0.536], ["Si", 0.8339, 0.0003, 0.5356], ["Si", 0.6672, 0.1673, 0.5347], ["Si", 0.8333, 0.5006, 0.5356], ["Si", 0.0001, 0.833, 0.5361], ["Si", 0.0003, 0.3336, 0.535], ["C", 0.1667, 0.5, 0.5218], ["C", 0.3333, 0.8333, 0.5218], ["C", 0.1667, 1.0, 0.5218], ["C", 0.3333, 0.3333, 0.5218], ["C", 0.5, 0.6667, 0.5218], ["C", 0.5, 0.1667, 0.5218], ["C", 0.6667, 0.5, 0.5218], ["C", 0.8333, 0.8333, 0.5218], ["C", 0.6667, 1.0, 0.5218], ["C", 0.8333, 0.3333, 0.5218], ["C", 0.0, 0.6667, 0.5218], ["C", 0.0, 0.1667, 0.5218], ["Si", 0.1667, 0.5, 0.4811], ["Si", 0.3333, 0.8333, 0.4811], ["Si", 0.1667, 1.0, 0.4811], ["Si", 0.3333, 0.3333, 0.4811], ["Si", 0.5, 0.6667, 0.4811], ["Si", 0.5, 0.1667, 0.4811], ["Si", 0.6667, 0.5, 0.4811], ["Si", 0.8333, 0.8333, 0.4811], ["Si", 0.6667, 1.0, 0.4811], ["Si", 0.8333, 0.3333, 0.4811], ["Si", 0.0, 0.6667, 0.4811], ["Si", 0.0, 0.1667, 0.4811], ["C", 0.1667, 0.6667, 0.4675], ["C", 0.3333, 0.0, 0.4675], ["C", 0.1667, 0.1667, 0.4675], ["C", 0.3333, 0.5, 0.4675], ["C", 0.5, 0.8333, 0.4675], ["C", 0.5, 0.3333, 0.4675], ["C", 0.6667, 0.6667, 0.4675], ["C", 0.8333, 0.0, 0.4675], ["C", 0.6667, 0.1667, 0.4675], ["C", 0.8333, 0.5, 0.4675], ["C", 0.0, 0.8333, 0.4675], ["C", 0.0, 0.3333, 0.4675], ["Si", 0.1667, 0.6667, 0.4269], ["Si", 0.3333, 0.0, 0.4269], ["Si", 0.1667, 0.1667, 0.4269], ["Si", 0.3333, 0.5, 0.4269], ["Si", 0.5, 0.8333, 0.4269], ["Si", 0.5, 0.3333, 0.4269], ["Si", 0.6667, 0.6667, 0.4269], ["Si", 0.8333, 0.0, 0.4269], ["Si", 0.6667, 0.1667, 0.4269], ["Si", 0.8333, 0.5, 0.4269], ["Si", 0.0, 0.8333, 0.4269], ["Si", 0.0, 0.3333, 0.4269], ["C", 1.0, 0.5, 0.4135], ["C", 0.1667, 0.8333, 0.4135], ["C", 0.0, 0.0, 0.4135], ["C", 0.1667, 0.3333, 0.4135], ["C", 0.3333, 0.6667, 0.4135], ["C", 0.3333, 0.1667, 0.4135], ["C", 0.5, 0.5, 0.4135], ["C", 0.6667, 0.8333, 0.4135], ["C", 0.5, 1.0, 0.4135], ["C", 0.6667, 0.3333, 0.4135], ["C", 0.8333, 0.6667, 0.4135], ["C", 0.8333, 0.1667, 0.4135], ["Si", 1.0, 0.5, 0.3728], ["Si", 0.1667, 0.8333, 0.3728], ["Si", 0.0, 0.0, 0.3728], ["Si", 0.1667, 0.3333, 0.3728], ["Si", 0.3333, 0.6667, 0.3728], ["Si", 0.3333, 0.1667, 0.3728], ["Si", 0.5, 0.5, 0.3728], ["Si", 0.6667, 0.8333, 0.3728], ["Si", 0.5, 1.0, 0.3728], ["Si", 0.6667, 0.3333, 0.3728], ["Si", 0.8333, 0.6667, 0.3728], ["Si", 0.8333, 0.1667, 0.3728], ["C", 0.1667, 0.6667, 0.3592], ["C", 0.3333, 0.0, 0.3592], ["C", 0.1667, 0.1667, 0.3592], ["C", 0.3333, 0.5, 0.3592], ["C", 0.5, 0.8333, 0.3592], ["C", 0.5, 0.3333, 0.3592], ["C", 0.6667, 0.6667, 0.3592], ["C", 0.8333, 0.0, 0.3592], ["C", 0.6667, 0.1667, 0.3592], ["C", 0.8333, 0.5, 0.3592], ["C", 0.0, 0.8333, 0.3592], ["C", 0.0, 0.3333, 0.3592], ["H", 0.1667, 0.6667, 0.3362], ["H", 0.3333, 0.0, 0.3362], ["H", 0.1667, 0.1667, 0.3362], ["H", 0.3333, 0.5, 0.3362], ["H", 0.5, 0.8333, 0.3362], ["H", 0.5, 0.3333, 0.3362], ["H", 0.6667, 0.6667, 0.3362], ["H", 0.8333, 0.0, 0.3362], ["H", 0.6667, 0.1667, 0.3362], ["H", 0.8333, 0.5, 0.3362], ["H", 0.0, 0.8333, 0.3362], ["H", 0.0, 0.3333, 0.3362], ["Si", 0.9971, 0.5031, 0.0006], ["Si", 0.1713, 0.8347, 0.9992], ["Si", 0.0015, 0.008, 0.0005], ["Si", 0.17, 0.3426, 0.0015], ["Si", 0.3324, 0.6675, 0.9982], ["Si", 0.3277, 0.1694, 0.0014], ["Si", 0.4985, 0.5027, 0.9994], ["Si", 0.6705, 0.8405, 0.9981], ["Si", 0.5006, 0.0069, 0.9991], ["Si", 0.6673, 0.3361, 0.9999], ["Si", 0.833, 0.6696, 0.9991], ["Si", 0.8311, 0.1688, 0.0007], ["C", 0.1667, 0.668, 0.0128], ["C", 0.3324, 0.0027, 0.0138], ["C", 0.1651, 0.1728, 0.0147], ["C", 0.3348, 0.5063, 0.0143], ["C", 0.4996, 0.8365, 0.0114], ["C", 0.4993, 0.335, 0.0129], ["C", 0.6672, 0.6712, 0.0124], ["C", 0.8343, 0.0043, 0.0138], ["C", 0.6666, 0.1692, 0.0139], ["C", 0.8323, 0.504, 0.014], ["C", 0.0033, 0.8384, 0.0117], ["C", 0.9988, 0.3365, 0.0134], ["Si", 0.1669, 0.667, 0.0539], ["Si", 0.3332, 0.0002, 0.0542], ["Si", 0.1663, 0.1676, 0.0548], ["Si", 0.3339, 0.5017, 0.0543], ["Si", 0.4999, 0.8335, 0.0531], ["Si", 0.5002, 0.3337, 0.0538], ["Si", 0.6667, 0.6676, 0.0534], ["Si", 0.8332, 0.0006, 0.0542], ["Si", 0.6664, 0.1668, 0.0542], ["Si", 0.8329, 0.5007, 0.0542], ["Si", 0.0008, 0.8342, 0.0535], ["Si", 0.9995, 0.3337, 0.0542], ["C", 0.1667, 0.5, 0.0676], ["C", 0.3333, 0.8333, 0.0676], ["C", 0.1667, 1.0, 0.0676], ["C", 0.3333, 0.3333, 0.0676], ["C", 0.5, 0.6667, 0.0676], ["C", 0.5, 0.1667, 0.0676], ["C", 0.6667, 0.5, 0.0676], ["C", 0.8333, 0.8333, 0.0676], ["C", 0.6667, 1.0, 0.0676], ["C", 0.8333, 0.3333, 0.0676], ["C", 0.0, 0.6667, 0.0676], ["C", 0.0, 0.1667, 0.0676], ["Si", 0.1667, 0.5, 0.1083], ["Si", 0.3333, 0.8333, 0.1083], ["Si", 0.1667, 1.0, 0.1083], ["Si", 0.3333, 0.3333, 0.1083], ["Si", 0.5, 0.6667, 0.1083], ["Si", 0.5, 0.1667, 0.1083], ["Si", 0.6667, 0.5, 0.1083], ["Si", 0.8333, 0.8333, 0.1083], ["Si", 0.6667, 1.0, 0.1083], ["Si", 0.8333, 0.3333, 0.1083], ["Si", 0.0, 0.6667, 0.1083], ["Si", 0.0, 0.1667, 0.1083], ["C", 0.1667, 0.6667, 0.1219], ["C", 0.3333, 0.0, 0.1219], ["C", 0.1667, 0.1667, 0.1219], ["C", 0.3333, 0.5, 0.1219], ["C", 0.5, 0.8333, 0.1219], ["C", 0.5, 0.3333, 0.1219], ["C", 0.6667, 0.6667, 0.1219], ["C", 0.8333, 0.0, 0.1219], ["C", 0.6667, 0.1667, 0.1219], ["C", 0.8333, 0.5, 0.1219], ["C", 0.0, 0.8333, 0.1219], ["C", 0.0, 0.3333, 0.1219], ["Si", 0.1667, 0.6667, 0.1625], ["Si", 0.3333, 0.0, 0.1625], ["Si", 0.1667, 0.1667, 0.1625], ["Si", 0.3333, 0.5, 0.1625], ["Si", 0.5, 0.8333, 0.1625], ["Si", 0.5, 0.3333, 0.1625], ["Si", 0.6667, 0.6667, 0.1625], ["Si", 0.8333, 0.0, 0.1625], ["Si", 0.6667, 0.1667, 0.1625], ["Si", 0.8333, 0.5, 0.1625], ["Si", 0.0, 0.8333, 0.1625], ["Si", 0.0, 0.3333, 0.1625], ["C", 1.0, 0.5, 0.1759], ["C", 0.1667, 0.8333, 0.1759], ["C", 0.0, 0.0, 0.1759], ["C", 0.1667, 0.3333, 0.1759], ["C", 0.3333, 0.6667, 0.1759], ["C", 0.3333, 0.1667, 0.1759], ["C", 0.5, 0.5, 0.1759], ["C", 0.6667, 0.8333, 0.1759], ["C", 0.5, 1.0, 0.1759], ["C", 0.6667, 0.3333, 0.1759], ["C", 0.8333, 0.6667, 0.1759], ["C", 0.8333, 0.1667, 0.1759], ["Si", 1.0, 0.5, 0.2166], ["Si", 0.1667, 0.8333, 0.2166], ["Si", 0.0, 0.0, 0.2166], ["Si", 0.1667, 0.3333, 0.2166], ["Si", 0.3333, 0.6667, 0.2166], ["Si", 0.3333, 0.1667, 0.2166], ["Si", 0.5, 0.5, 0.2166], ["Si", 0.6667, 0.8333, 0.2166], ["Si", 0.5, 1.0, 0.2166], ["Si", 0.6667, 0.3333, 0.2166], ["Si", 0.8333, 0.6667, 0.2166], ["Si", 0.8333, 0.1667, 0.2166], ["C", 0.1667, 0.6667, 0.2302], ["C", 0.3333, 0.0, 0.2302], ["C", 0.1667, 0.1667, 0.2302], ["C", 0.3333, 0.5, 0.2302], ["C", 0.5, 0.8333, 0.2302], ["C", 0.5, 0.3333, 0.2302], ["C", 0.6667, 0.6667, 0.2302], ["C", 0.8333, 0.0, 0.2302], ["C", 0.6667, 0.1667, 0.2302], ["C", 0.8333, 0.5, 0.2302], ["C", 0.0, 0.8333, 0.2302], ["C", 0.0, 0.3333, 0.2302], ["H", 0.1667, 0.6667, 0.2532], ["H", 0.3333, 0.0, 0.2532], ["H", 0.1667, 0.1667, 0.2532], ["H", 0.3333, 0.5, 0.2532], ["H", 0.5, 0.8333, 0.2532], ["H", 0.5, 0.3333, 0.2532], ["H", 0.6667, 0.6667, 0.2532], ["H", 0.8333, 0.0, 0.2532], ["H", 0.6667, 0.1667, 0.2532], ["H", 0.8333, 0.5, 0.2532], ["H", 0.0, 0.8333, 0.2532], ["H", 0.0, 0.3333, 0.2532], ["O", 0.5819, 0.9068, 0.824], ["Al", 0.6067, 0.4293, 0.7108], ["Al", 0.5051, 0.3327, 0.6479], ["O", 0.337, 0.6449, 0.6254], ["Al", 0.3115, 0.4748, 0.6475], ["Al", 0.4117, 0.6811, 0.8973], ["O", 0.6227, 0.0122, 0.6692], ["O", 0.6465, 0.1515, 0.713], ["O", 0.9677, 0.7755, 0.6767], ["Al", 0.1372, 0.1977, 0.9448], ["Al", 0.1781, 0.668, 0.7804], ["O", 0.3787, 0.8041, 0.7699], ["O", 0.6975, 0.871, 0.9639], ["O", 0.5136, 0.0151, 0.6225], ["O", 0.3711, 0.812, 0.9094], ["O", 0.1497, 0.4944, 0.7854], ["O", 0.2149, 0.3679, 0.7232], ["Zn", 0.9743, 0.9537, 0.6923], ["O", 0.2855, 0.3092, 0.9209], ["Al", 0.9456, 0.1011, 0.8866], ["Al", 0.1693, 0.7649, 0.8451], ["O", 0.2079, 0.1082, 0.8272], ["Al", 0.435, 0.0005, 0.7638], ["Al", 0.1514, 0.8697, 0.6634], ["O", 0.2931, 0.1469, 0.9665], ["O", 0.429, 0.28, 0.7175], ["O", 0.1833, 0.0489, 0.6724], ["Zn", 0.3893, 0.9754, 0.8888], ["Al", 0.5493, 0.4894, 0.8014], ["O", 0.3852, 0.5785, 0.6804], ["Al", 0.8447, 0.274, 0.8568], ["O", 0.0211, 0.6695, 0.7704], ["O", 0.4483, 0.2477, 0.8757], ["O", 0.5152, 0.6254, 0.9163], ["Al", 0.2972, 0.188, 0.8968], ["O", 0.8164, 0.2879, 0.6693], ["Al", 0.8332, 0.3331, 0.9491], ["O", 0.0575, 0.6802, 0.9178], ["O", 0.4901, 0.0249, 0.9645], ["O", 0.8389, 0.6709, 0.9643], ["Al", 0.1892, 0.1637, 0.6411], ["O", 0.0285, 0.0253, 0.6249], ["Zn", 0.3819, 0.8314, 0.6423], ["Al", 0.2137, 0.5001, 0.6998], ["Al", 0.5964, 0.3505, 0.8553], ["O", 0.8189, 0.6613, 0.6258], ["O", 0.4813, 0.4957, 0.9654], ["Al", 0.5024, 0.6116, 0.8465], ["O", 0.5666, 0.4891, 0.8403], ["O", 0.5709, 0.5666, 0.725], ["O", 0.3406, 0.5762, 0.8642], ["O", 0.6207, 0.7602, 0.869], ["O", 0.8603, 0.3659, 0.771], ["O", 0.3939, 0.3641, 0.7833], ["O", 0.2326, 0.5403, 0.914], ["Al", 0.9907, 0.339, 0.7907], ["Al", 0.7488, 0.2583, 0.7411], ["O", 0.2543, 0.7246, 0.8168], ["O", 0.1242, 0.4176, 0.6676], ["Al", 0.5463, 0.6804, 0.7006], ["O", 0.8486, 0.4276, 0.9174], ["O", 0.478, 0.4772, 0.6262], ["O", 0.5553, 0.2282, 0.8253], ["Al", 0.7904, 0.1479, 0.6936], ["O", 0.1835, 0.3517, 0.9661], ["Al", 0.8503, 0.5288, 0.7644], ["O", 0.1841, 0.8403, 0.6271], ["O", 0.8968, 0.9915, 0.8506], ["O", 0.3814, 0.9729, 0.7271], ["Al", 0.2614, 0.2045, 0.6997], ["Al", 0.9157, 0.5595, 0.8868], ["O", 0.849, 0.2765, 0.8185], ["O", 0.1754, 0.3222, 0.6231], ["O", 0.1957, 0.6272, 0.7191], ["Al", 0.3448, 0.796, 0.7167], ["O", 0.8029, 0.6352, 0.9027], ["Al", 0.0606, 0.9832, 0.8499], ["O", 0.0033, 0.0346, 0.9648], ["Al", 0.7024, 0.7295, 0.9037], ["Al", 0.966, 0.3534, 0.6464], ["O", 0.8086, 0.9176, 0.91], ["Al", 0.1549, 0.4841, 0.8781], ["Al", 0.709, 0.9411, 0.8506], ["O", 0.2015, 0.8367, 0.9632], ["O", 0.5092, 0.1827, 0.6672], ["Al", 0.438, 0.7729, 0.805], ["O", 0.3161, 0.3112, 0.666], ["O", 0.0007, 0.4957, 0.624], ["O", 0.3142, 0.052, 0.9159], ["O", 0.6458, 0.3194, 0.6239], ["O", 0.3272, 0.9451, 0.8508], ["O", 0.7822, 0.4042, 0.863], ["O", 0.6478, 0.4789, 0.6737], ["Al", 0.4846, 0.0523, 0.6935], ["O", 0.6864, 0.3368, 0.9652], ["O", 0.3144, 0.8702, 0.6786], ["Al", 0.0507, 0.219, 0.738], ["O", 0.5146, 0.8126, 0.7136], ["O", 0.3349, 0.0273, 0.7888], ["O", 0.9844, 0.4963, 0.965], ["O", 0.8286, 0.1726, 0.9641], ["O", 0.6165, 0.1509, 0.7696], ["O", 0.345, 0.1843, 0.6226], ["Al", 0.696, 0.2798, 0.7986], ["Al", 0.7859, 0.6592, 0.6621], ["O", 0.1175, 0.092, 0.8822], ["O", 0.0399, 0.2113, 0.7762], ["Zn", 0.3941, 0.4183, 0.7447], ["O", 0.8958, 0.2238, 0.7264], ["O", 0.0812, 0.5943, 0.8662], ["O", 0.6726, 0.8532, 0.6247], ["O", 0.497, 0.6349, 0.8086], ["O", 0.8325, 0.1901, 0.6238], ["O", 0.7476, 0.4334, 0.7324], ["O", 0.7022, 0.4693, 0.7902], ["O", 0.9839, 0.1675, 0.923], ["Zn", 0.2047, 0.2116, 0.7948], ["Al", 0.3628, 0.0803, 0.8241], ["O", 0.0336, 0.8086, 0.8477], ["Al", 0.8891, 0.6023, 0.9364], ["Al", 0.8416, 0.0121, 0.944], ["Al", 0.3538, 0.488, 0.9407], ["O", 0.699, 0.7582, 0.6765], ["O", 0.0168, 0.3082, 0.8704], ["Al", 0.653, 0.1723, 0.6451], ["Al", 0.7183, 0.9187, 0.659], ["Al", 0.3348, 0.0193, 0.9512], ["O", 0.8719, 0.0485, 0.6786], ["Al", 0.2143, 0.6935, 0.9353], ["O", 0.7529, 0.0978, 0.8718], ["O", 0.3157, 0.6491, 0.9625], ["O", 0.0964, 0.099, 0.721]]}, "structure_after_r2scan": {"lattice_angstrom": [[9.228, 5.328, 0.0], [-9.228, 5.328, 0.0], [0.0, 0.0, 46.496]], "sites_fractional": [["Si", 0.9993, 0.4981, 0.5899], ["Si", 0.1671, 0.8316, 0.5911], ["Si", 0.0026, 0.0003, 0.59], ["Si", 0.1666, 0.3277, 0.5874], ["Si", 0.3321, 0.6585, 0.5896], ["Si", 0.3366, 0.1663, 0.5873], ["Si", 0.4974, 0.4953, 0.5904], ["Si", 0.6674, 0.8344, 0.5901], ["Si", 0.5013, 0.0, 0.5876], ["Si", 0.6649, 0.3308, 0.5886], ["Si", 0.8293, 0.663, 0.5912], ["Si", 0.8334, 0.1674, 0.5885], ["C", 0.1674, 0.6656, 0.5771], ["C", 0.3321, 0.997, 0.5757], ["C", 0.1677, 0.1634, 0.5746], ["C", 0.3331, 0.4959, 0.5756], ["C", 0.498, 0.8295, 0.5763], ["C", 0.5017, 0.334, 0.5751], ["C", 0.6639, 0.6647, 0.5772], ["C", 0.8349, 0.0, 0.5765], ["C", 0.6673, 0.1663, 0.5748], ["C", 0.8326, 0.4987, 0.5766], ["C", 0.999, 0.8302, 0.5777], ["C", 0.0013, 0.3323, 0.5756], ["Si", 0.1668, 0.6668, 0.5358], ["Si", 0.3324, 0.9989, 0.5351], ["Si", 0.1665, 0.1657, 0.5347], ["Si", 0.3337, 0.4996, 0.5351], ["Si", 0.4993, 0.8321, 0.5355], ["Si", 0.5006, 0.3341, 0.5349], ["Si", 0.6659, 0.666, 0.536], ["Si", 0.8338, 0.9999, 0.5356], ["Si", 0.6669, 0.1668, 0.5348], ["Si", 0.8331, 0.4999, 0.5357], ["Si", 0.9998, 0.8325, 0.5361], ["Si", 0.0001, 0.3331, 0.5351], ["C", 0.1667, 0.5, 0.5218], ["C", 0.3333, 0.8333, 0.5218], ["C", 0.1667, 1.0, 0.5218], ["C", 0.3333, 0.3333, 0.5218], ["C", 0.5, 0.6667, 0.5218], ["C", 0.5, 0.1667, 0.5218], ["C", 0.6667, 0.5, 0.5218], ["C", 0.8333, 0.8333, 0.5218], ["C", 0.6667, 1.0, 0.5218], ["C", 0.8333, 0.3333, 0.5218], ["C", 0.0, 0.6667, 0.5218], ["C", 0.0, 0.1667, 0.5218], ["Si", 0.1667, 0.5, 0.4811], ["Si", 0.3333, 0.8333, 0.4811], ["Si", 0.1667, 1.0, 0.4811], ["Si", 0.3333, 0.3333, 0.4811], ["Si", 0.5, 0.6667, 0.4811], ["Si", 0.5, 0.1667, 0.4811], ["Si", 0.6667, 0.5, 0.4811], ["Si", 0.8333, 0.8333, 0.4811], ["Si", 0.6667, 1.0, 0.4811], ["Si", 0.8333, 0.3333, 0.4811], ["Si", 0.0, 0.6667, 0.4811], ["Si", 0.0, 0.1667, 0.4811], ["C", 0.1667, 0.6667, 0.4675], ["C", 0.3333, 0.0, 0.4675], ["C", 0.1667, 0.1667, 0.4675], ["C", 0.3333, 0.5, 0.4675], ["C", 0.5, 0.8333, 0.4675], ["C", 0.5, 0.3333, 0.4675], ["C", 0.6667, 0.6667, 0.4675], ["C", 0.8333, 0.0, 0.4675], ["C", 0.6667, 0.1667, 0.4675], ["C", 0.8333, 0.5, 0.4675], ["C", 0.0, 0.8333, 0.4675], ["C", 0.0, 0.3333, 0.4675], ["Si", 0.1667, 0.6667, 0.4269], ["Si", 0.3333, 0.0, 0.4269], ["Si", 0.1667, 0.1667, 0.4269], ["Si", 0.3333, 0.5, 0.4269], ["Si", 0.5, 0.8333, 0.4269], ["Si", 0.5, 0.3333, 0.4269], ["Si", 0.6667, 0.6667, 0.4269], ["Si", 0.8333, 0.0, 0.4269], ["Si", 0.6667, 0.1667, 0.4269], ["Si", 0.8333, 0.5, 0.4269], ["Si", 0.0, 0.8333, 0.4269], ["Si", 0.0, 0.3333, 0.4269], ["C", 1.0, 0.5, 0.4135], ["C", 0.1667, 0.8333, 0.4135], ["C", 0.0, 0.0, 0.4135], ["C", 0.1667, 0.3333, 0.4135], ["C", 0.3333, 0.6667, 0.4135], ["C", 0.3333, 0.1667, 0.4135], ["C", 0.5, 0.5, 0.4135], ["C", 0.6667, 0.8333, 0.4135], ["C", 0.5, 1.0, 0.4135], ["C", 0.6667, 0.3333, 0.4135], ["C", 0.8333, 0.6667, 0.4135], ["C", 0.8333, 0.1667, 0.4135], ["Si", 1.0, 0.5, 0.3728], ["Si", 0.1667, 0.8333, 0.3728], ["Si", 0.0, 0.0, 0.3728], ["Si", 0.1667, 0.3333, 0.3728], ["Si", 0.3333, 0.6667, 0.3728], ["Si", 0.3333, 0.1667, 0.3728], ["Si", 0.5, 0.5, 0.3728], ["Si", 0.6667, 0.8333, 0.3728], ["Si", 0.5, 1.0, 0.3728], ["Si", 0.6667, 0.3333, 0.3728], ["Si", 0.8333, 0.6667, 0.3728], ["Si", 0.8333, 0.1667, 0.3728], ["C", 0.1667, 0.6667, 0.3592], ["C", 0.3333, 0.0, 0.3592], ["C", 0.1667, 0.1667, 0.3592], ["C", 0.3333, 0.5, 0.3592], ["C", 0.5, 0.8333, 0.3592], ["C", 0.5, 0.3333, 0.3592], ["C", 0.6667, 0.6667, 0.3592], ["C", 0.8333, 0.0, 0.3592], ["C", 0.6667, 0.1667, 0.3592], ["C", 0.8333, 0.5, 0.3592], ["C", 0.0, 0.8333, 0.3592], ["C", 0.0, 0.3333, 0.3592], ["H", 0.1667, 0.6667, 0.3362], ["H", 0.3333, 0.0, 0.3362], ["H", 0.1667, 0.1667, 0.3362], ["H", 0.3333, 0.5, 0.3362], ["H", 0.5, 0.8333, 0.3362], ["H", 0.5, 0.3333, 0.3362], ["H", 0.6667, 0.6667, 0.3362], ["H", 0.8333, 0.0, 0.3362], ["H", 0.6667, 0.1667, 0.3362], ["H", 0.8333, 0.5, 0.3362], ["H", 0.0, 0.8333, 0.3362], ["H", 0.0, 0.3333, 0.3362], ["Si", 0.9958, 0.5006, 0.0009], ["Si", 0.1705, 0.8318, 0.9996], ["Si", 0.0009, 0.0042, 0.0011], ["Si", 0.1698, 0.3397, 0.0015], ["Si", 0.3319, 0.6647, 0.9986], ["Si", 0.3272, 0.167, 0.0016], ["Si", 0.4982, 0.4998, 0.9997], ["Si", 0.6699, 0.8374, 0.9983], ["Si", 0.5005, 0.0045, 0.9993], ["Si", 0.6672, 0.3335, 1.0], ["Si", 0.8328, 0.6669, 0.9991], ["Si", 0.831, 0.1653, 0.001], ["C", 0.1659, 0.6652, 0.013], ["C", 0.3322, 0.0008, 0.0139], ["C", 0.1648, 0.1704, 0.0148], ["C", 0.3345, 0.5036, 0.0143], ["C", 0.4994, 0.8343, 0.0114], ["C", 0.499, 0.3325, 0.0129], ["C", 0.6669, 0.6686, 0.0123], ["C", 0.8338, 0.0013, 0.0141], ["C", 0.6666, 0.1668, 0.014], ["C", 0.8316, 0.5017, 0.0142], ["C", 0.0027, 0.8355, 0.0119], ["C", 0.9989, 0.3343, 0.0132], ["Si", 0.1666, 0.6664, 0.0539], ["Si", 0.3331, 0.9999, 0.0542], ["Si", 0.1662, 0.1673, 0.0548], ["Si", 0.3338, 0.5011, 0.0543], ["Si", 0.4999, 0.8331, 0.0531], ["Si", 0.5001, 0.3331, 0.0538], ["Si", 0.6666, 0.667, 0.0534], ["Si", 0.8331, 0.0001, 0.0543], ["Si", 0.6664, 0.1663, 0.0542], ["Si", 0.8327, 0.5003, 0.0542], ["Si", 0.0006, 0.8336, 0.0536], ["Si", 0.9996, 0.3333, 0.0542], ["C", 0.1667, 0.5, 0.0676], ["C", 0.3333, 0.8333, 0.0676], ["C", 0.1667, 1.0, 0.0676], ["C", 0.3333, 0.3333, 0.0676], ["C", 0.5, 0.6667, 0.0676], ["C", 0.5, 0.1667, 0.0676], ["C", 0.6667, 0.5, 0.0676], ["C", 0.8333, 0.8333, 0.0676], ["C", 0.6667, 1.0, 0.0676], ["C", 0.8333, 0.3333, 0.0676], ["C", 0.0, 0.6667, 0.0676], ["C", 0.0, 0.1667, 0.0676], ["Si", 0.1667, 0.5, 0.1083], ["Si", 0.3333, 0.8333, 0.1083], ["Si", 0.1667, 1.0, 0.1083], ["Si", 0.3333, 0.3333, 0.1083], ["Si", 0.5, 0.6667, 0.1083], ["Si", 0.5, 0.1667, 0.1083], ["Si", 0.6667, 0.5, 0.1083], ["Si", 0.8333, 0.8333, 0.1083], ["Si", 0.6667, 1.0, 0.1083], ["Si", 0.8333, 0.3333, 0.1083], ["Si", 0.0, 0.6667, 0.1083], ["Si", 0.0, 0.1667, 0.1083], ["C", 0.1667, 0.6667, 0.1219], ["C", 0.3333, 0.0, 0.1219], ["C", 0.1667, 0.1667, 0.1219], ["C", 0.3333, 0.5, 0.1219], ["C", 0.5, 0.8333, 0.1219], ["C", 0.5, 0.3333, 0.1219], ["C", 0.6667, 0.6667, 0.1219], ["C", 0.8333, 0.0, 0.1219], ["C", 0.6667, 0.1667, 0.1219], ["C", 0.8333, 0.5, 0.1219], ["C", 0.0, 0.8333, 0.1219], ["C", 0.0, 0.3333, 0.1219], ["Si", 0.1667, 0.6667, 0.1625], ["Si", 0.3333, 0.0, 0.1625], ["Si", 0.1667, 0.1667, 0.1625], ["Si", 0.3333, 0.5, 0.1625], ["Si", 0.5, 0.8333, 0.1625], ["Si", 0.5, 0.3333, 0.1625], ["Si", 0.6667, 0.6667, 0.1625], ["Si", 0.8333, 0.0, 0.1625], ["Si", 0.6667, 0.1667, 0.1625], ["Si", 0.8333, 0.5, 0.1625], ["Si", 0.0, 0.8333, 0.1625], ["Si", 0.0, 0.3333, 0.1625], ["C", 1.0, 0.5, 0.1759], ["C", 0.1667, 0.8333, 0.1759], ["C", 0.0, 0.0, 0.1759], ["C", 0.1667, 0.3333, 0.1759], ["C", 0.3333, 0.6667, 0.1759], ["C", 0.3333, 0.1667, 0.1759], ["C", 0.5, 0.5, 0.1759], ["C", 0.6667, 0.8333, 0.1759], ["C", 0.5, 1.0, 0.1759], ["C", 0.6667, 0.3333, 0.1759], ["C", 0.8333, 0.6667, 0.1759], ["C", 0.8333, 0.1667, 0.1759], ["Si", 1.0, 0.5, 0.2166], ["Si", 0.1667, 0.8333, 0.2166], ["Si", 0.0, 0.0, 0.2166], ["Si", 0.1667, 0.3333, 0.2166], ["Si", 0.3333, 0.6667, 0.2166], ["Si", 0.3333, 0.1667, 0.2166], ["Si", 0.5, 0.5, 0.2166], ["Si", 0.6667, 0.8333, 0.2166], ["Si", 0.5, 1.0, 0.2166], ["Si", 0.6667, 0.3333, 0.2166], ["Si", 0.8333, 0.6667, 0.2166], ["Si", 0.8333, 0.1667, 0.2166], ["C", 0.1667, 0.6667, 0.2302], ["C", 0.3333, 0.0, 0.2302], ["C", 0.1667, 0.1667, 0.2302], ["C", 0.3333, 0.5, 0.2302], ["C", 0.5, 0.8333, 0.2302], ["C", 0.5, 0.3333, 0.2302], ["C", 0.6667, 0.6667, 0.2302], ["C", 0.8333, 0.0, 0.2302], ["C", 0.6667, 0.1667, 0.2302], ["C", 0.8333, 0.5, 0.2302], ["C", 0.0, 0.8333, 0.2302], ["C", 0.0, 0.3333, 0.2302], ["H", 0.1667, 0.6667, 0.2532], ["H", 0.3333, 0.0, 0.2532], ["H", 0.1667, 0.1667, 0.2532], ["H", 0.3333, 0.5, 0.2532], ["H", 0.5, 0.8333, 0.2532], ["H", 0.5, 0.3333, 0.2532], ["H", 0.6667, 0.6667, 0.2532], ["H", 0.8333, 0.0, 0.2532], ["H", 0.6667, 0.1667, 0.2532], ["H", 0.8333, 0.5, 0.2532], ["H", 0.0, 0.8333, 0.2532], ["H", 0.0, 0.3333, 0.2532], ["O", 0.5805, 0.8899, 0.8252], ["Al", 0.6032, 0.4139, 0.7105], ["Al", 0.5001, 0.3221, 0.6476], ["O", 0.3347, 0.639, 0.6256], ["Al", 0.3103, 0.4673, 0.6469], ["Al", 0.4188, 0.6729, 0.8972], ["O", 0.618, 0.0011, 0.6692], ["O", 0.6407, 0.1364, 0.7134], ["O", 0.9634, 0.7635, 0.6766], ["Al", 0.1389, 0.1895, 0.9454], ["Al", 0.1756, 0.6512, 0.7816], ["O", 0.3753, 0.7882, 0.7713], ["O", 0.6973, 0.8655, 0.964], ["O", 0.5112, 0.0095, 0.6226], ["O", 0.3773, 0.8037, 0.9093], ["O", 0.1442, 0.4764, 0.7861], ["O", 0.2112, 0.349, 0.7224], ["Zn", 0.97, 0.9401, 0.6924], ["O", 0.2863, 0.2996, 0.921], ["Al", 0.9456, 0.0876, 0.8872], ["Al", 0.1686, 0.7516, 0.8459], ["O", 0.2076, 0.0964, 0.8279], ["Al", 0.4293, 0.9822, 0.7644], ["Al", 0.1469, 0.8603, 0.663], ["O", 0.2899, 0.1414, 0.9665], ["O", 0.4246, 0.2643, 0.7174], ["O", 0.1789, 0.0388, 0.6722], ["Zn", 0.3901, 0.9667, 0.8894], ["Al", 0.5451, 0.4721, 0.8019], ["O", 0.3803, 0.5651, 0.6804], ["Al", 0.8465, 0.2615, 0.8575], ["O", 0.0178, 0.6512, 0.7715], ["O", 0.4494, 0.2328, 0.8764], ["O", 0.5192, 0.6153, 0.9168], ["Al", 0.2972, 0.1771, 0.8972], ["O", 0.8114, 0.2773, 0.6699], ["Al", 0.8302, 0.3228, 0.9494], ["O", 0.063, 0.6703, 0.9185], ["O", 0.4897, 0.0221, 0.9647], ["O", 0.8418, 0.6661, 0.9643], ["Al", 0.1862, 0.1564, 0.641], ["O", 0.0262, 0.0202, 0.6248], ["Zn", 0.3794, 0.8259, 0.6419], ["Al", 0.2091, 0.4843, 0.6997], ["Al", 0.5968, 0.3361, 0.8558], ["O", 0.8152, 0.654, 0.6257], ["O", 0.4803, 0.4893, 0.9656], ["Al", 0.5052, 0.5992, 0.8468], ["O", 0.5637, 0.4724, 0.8407], ["O", 0.566, 0.5509, 0.7247], ["O", 0.3433, 0.5637, 0.8645], ["O", 0.6221, 0.747, 0.8698], ["O", 0.8549, 0.348, 0.7716], ["O", 0.39, 0.3481, 0.7834], ["O", 0.2394, 0.5324, 0.9142], ["Al", 0.9857, 0.3201, 0.7911], ["Al", 0.7429, 0.2419, 0.7416], ["O", 0.2525, 0.7079, 0.8179], ["O", 0.1175, 0.4051, 0.6678], ["Al", 0.5417, 0.6659, 0.7006], ["O", 0.8525, 0.4156, 0.9175], ["O", 0.4752, 0.4703, 0.6263], ["O", 0.5529, 0.2132, 0.8257], ["Al", 0.7846, 0.1351, 0.6936], ["O", 0.1837, 0.3456, 0.9659], ["Al", 0.8466, 0.5117, 0.7649], ["O", 0.1825, 0.8348, 0.6269], ["O", 0.8965, 0.9786, 0.8512], ["O", 0.3769, 0.9562, 0.7276], ["Al", 0.2559, 0.1945, 0.6998], ["Al", 0.9164, 0.5476, 0.8877], ["O", 0.8449, 0.2582, 0.8191], ["O", 0.1755, 0.3173, 0.6231], ["O", 0.1941, 0.6116, 0.7195], ["Al", 0.3397, 0.7816, 0.7156], ["O", 0.8078, 0.6246, 0.9033], ["Al", 0.06, 0.9707, 0.8504], ["O", 0.0026, 0.0284, 0.9654], ["Al", 0.7069, 0.7174, 0.9049], ["Al", 0.96, 0.346, 0.6467], ["O", 0.812, 0.9063, 0.9105], ["Al", 0.1579, 0.4733, 0.8787], ["Al", 0.7093, 0.9285, 0.8517], ["O", 0.2017, 0.8329, 0.9637], ["O", 0.5059, 0.1732, 0.6674], ["Al", 0.4366, 0.7576, 0.8059], ["O", 0.3122, 0.3011, 0.6662], ["O", 0.9979, 0.4897, 0.6245], ["O", 0.3113, 0.0399, 0.9163], ["O", 0.6422, 0.3116, 0.6241], ["O", 0.326, 0.9316, 0.8514], ["O", 0.7829, 0.391, 0.8633], ["O", 0.6443, 0.4675, 0.6736], ["Al", 0.4785, 0.0423, 0.6939], ["O", 0.6869, 0.3323, 0.9654], ["O", 0.3093, 0.8597, 0.6787], ["Al", 0.045, 0.2018, 0.7379], ["O", 0.5093, 0.7969, 0.7139], ["O", 0.331, 0.0114, 0.7895], ["O", 0.9785, 0.4917, 0.9652], ["O", 0.8287, 0.166, 0.9643], ["O", 0.6115, 0.1332, 0.77], ["O", 0.3424, 0.178, 0.6226], ["Al", 0.6921, 0.2626, 0.799], ["Al", 0.7815, 0.6477, 0.6619], ["O", 0.1178, 0.08, 0.8825], ["O", 0.0363, 0.194, 0.7762], ["Zn", 0.3915, 0.4022, 0.7448], ["O", 0.8906, 0.2091, 0.7267], ["O", 0.0823, 0.5829, 0.8672], ["O", 0.6709, 0.8473, 0.6247], ["O", 0.4966, 0.6194, 0.8089], ["O", 0.8287, 0.1857, 0.6239], ["O", 0.7422, 0.417, 0.7328], ["O", 0.6974, 0.4516, 0.7906], ["O", 0.9852, 0.1577, 0.9232], ["Zn", 0.2014, 0.1925, 0.7945], ["Al", 0.3605, 0.066, 0.8247], ["O", 0.0341, 0.7969, 0.8478], ["Al", 0.8987, 0.5918, 0.9383], ["Al", 0.8428, 0.0036, 0.9443], ["Al", 0.3539, 0.478, 0.9406], ["O", 0.6933, 0.7446, 0.6763], ["O", 0.0198, 0.2978, 0.8706], ["Al", 0.6498, 0.1637, 0.6451], ["Al", 0.7127, 0.9062, 0.6592], ["Al", 0.333, 0.0138, 0.9519], ["O", 0.8652, 0.034, 0.6793], ["Al", 0.2224, 0.6898, 0.9352], ["O", 0.7557, 0.086, 0.8729], ["O", 0.3148, 0.644, 0.963], ["O", 0.0917, 0.0822, 0.7213]]}, "definitions": "The barrier for holes is the channel's valence edge less the insulator's, and that for electrons is the insulator's conduction edge less the channel's. By our own rule, the glass's valence edge passes over one filled level for every 20 anions, which in oxides usually puts it 0.2 to 0.7 eV under the highest, and with nitrogen can put it further. Its conduction edge passes over up to as many empty levels that are spread over fewer than ten atoms.", "run_times": ["r²SCAN and HSE06 on the channel's crystal (8 atoms): 8 s on 16 vCPUs (Intel Xeon).", "melt, quench and vibrations of the glass with PET-MAD, 6 runs (125 atoms): 2,875 to 2,987 s each on 4 vCPUs (AMD EPYC).", "r²SCAN relaxation of the glass in the DFT code, 6 runs (125 atoms): 141 to 419 s each on 16 vCPUs (AMD EPYC, Intel Xeon).", "levels of the glass in the DFT code, once with HSE06 and twice with dielectric-dependent PBE0, 6 runs (125 atoms): 167 to 326 s each on 16 vCPUs (AMD EPYC, Intel Xeon).", "melt and quench of the insulator on the channel with PET-MAD, 10 runs (300 atoms): 976 to 2,185 s each on 16 vCPUs (AMD EPYC).", "r²SCAN relaxation of the stack in the DFT code, 10 runs (396 atoms): 149 to 284 s each on 16 vCPUs (AMD EPYC, Intel Xeon)."]}